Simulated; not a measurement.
{"formula": "NiTiO3", "space_group": "P1", "property": "Bader charges", "method": {"name": "r²SCAN+U (U = 2.4 eV on Ni and 1.4 eV on Ti), with Bader's analysis of the density", "program": "our DFT code", "known_error": "In our tests on over 100 crystals, our DFT code's and VASP's mean charges of an element differed by 0.01 e in the median, and by about 0.3 e at most, in perchlorates, where our DFT code's match a calculation with all the electrons."}, "notes": ["Sites are numbered by element in the order of the structure's list, and are given only where an element's atoms differ by 0.05 e or more.", "A Bader charge is not an oxidation state: in a salt it's usually smaller, and in an alloy it also counts how the atoms share the space.", "Our own script averages the atoms' charges, and gives any maximum of the density on a bond between two like atoms of a non-metal or metalloid to those atoms.", "The remaining notes are on the crystal's structure and ground state.", "In our tests on oxides of divalent Mn or Ni, the gap in r²SCAN with a U was mostly too narrow, by up to 1.8 eV.", "r²SCAN+U can choose the wrong magnetic order, or give one to a crystal that really has none."], "caution": "The crystal's structure or ground state is in some doubt; see the notes after the results.", "structure": {"cell": {"a": 5.451, "b": 8.965, "c": 8.966, "alpha": 68.46, "beta": 84.95, "gamma": 85.05}, "sites": [["Ni", "1a", 0, 0, 0], ["Ni", "1a", 0.0001, 0.2518, 0.2455], ["Ni", "1a", 0.0835, 0.3993, 0.8997], ["Ni", "1a", 0.0905, 0.8975, 0.3956], ["Ni", "1a", 0.4858, 0.7485, 0.2519], ["Ni", "1a", 0.4893, 0.2515, 0.7458], ["Ni", "1a", 0.5897, 0.3985, 0.3972], ["Ni", "1a", 0.9915, 0.7474, 0.7457], ["Ti", "1a", 0.005, 0.5004, 0.5012], ["Ti", "1a", 0.0681, 0.6601, 0.1458], ["Ti", "1a", 0.0774, 0.1449, 0.6452], ["Ti", "1a", 0.4944, 0.496, 0.0044], ["Ti", "1a", 0.4962, 0.0093, 0.4869], ["Ti", "1a", 0.5784, 0.6422, 0.6475], ["Ti", "1a", 0.5837, 0.9023, 0.8933], ["Ti", "1a", 0.6036, 0.1453, 0.1349], ["O", "1a", 0.131, 0.3505, 0.691], ["O", "1a", 0.1367, 0.9592, 0.5976], ["O", "1a", 0.137, 0.842, 0.1994], ["O", "1a", 0.1466, 0.4656, 0.0994], ["O", "1a", 0.2763, 0.5448, 0.3553], ["O", "1a", 0.3014, 0.5994, 0.79], ["O", "1a", 0.3043, 0.0392, 0.8477], ["O", "1a", 0.3153, 0.1017, 0.2915], ["O", "1a", 0.439, 0.1908, 0.5438], ["O", "1a", 0.4465, 0.2949, 0.957], ["O", "1a", 0.446, 0.7031, 0.0336], ["O", "1a", 0.45, 0.7941, 0.4604], ["O", "1a", 0.6271, 0.8592, 0.6963], ["O", "1a", 0.6273, 0.9548, 0.0929], ["O", "1a", 0.6348, 0.3591, 0.1877], ["O", "1a", 0.6373, 0.458, 0.5986], ["O", "1a", 0.7693, 0.5489, 0.8523], ["O", "1a", 0.7798, 0.0472, 0.3519], ["O", "1a", 0.7978, 0.0968, 0.7887], ["O", "1a", 0.8012, 0.5997, 0.2932], ["O", "1a", 0.9344, 0.1996, 0.0493], ["O", "1a", 0.9334, 0.791, 0.9523], ["O", "1a", 0.9392, 0.6882, 0.5479], ["O", "1a", 0.9476, 0.2921, 0.4586]], "relaxed_in": "r²SCAN+U (U = 2.4 eV on Ni and 1.4 eV on Ti)", "starting_structure": "a calculated one from the Materials Project"}, "values": {"mean_charges_e": {"Ni": 1.36, "Ti": 2.36, "O": -1.24}, "charges_of_unlike_sites_e": {"Ni1": 1.32, "Ni2": 1.37, "Ni3": 1.37, "Ni4": 1.37, "Ni5": 1.35, "Ni6": 1.36, "Ni7": 1.37, "Ni8": 1.36, "Ti1": 2.34, "Ti2": 2.35, "Ti3": 2.35, "Ti4": 2.36, "Ti5": 2.36, "Ti6": 2.35, "Ti7": 2.4, "Ti8": 2.36, "O1": -1.24, "O2": -1.24, "O3": -1.23, "O4": -1.25, "O5": -1.23, "O6": -1.24, "O7": -1.22, "O8": -1.24, "O9": -1.24, "O10": -1.23, "O11": -1.27, "O12": -1.24, "O13": -1.28, "O14": -1.24, "O15": -1.22, "O16": -1.23, "O17": -1.25, "O18": -1.23, "O19": -1.24, "O20": -1.23, "O21": -1.22, "O22": -1.25, "O23": -1.24, "O24": -1.23}, "mean_basin_volumes_Å3": {"Ni": 8.8, "Ti": 6.9, "O": 11.7}}, "ground_state": {"method": "r²SCAN+U", "program": "our DFT code", "energy_above_hull_meV_per_atom": 18, "magnetic_order": "ferrimagnetic", "kind_of_order_is_decided_in_this_method": false}, "notes_on_the_results": {"notes": ["The remaining notes are on the crystal's structure and ground state.", "The crystal lies 18 meV per atom above another structure of this formula, a measured one (COD 9007389) in space group R-3.", "The magnetic order is undecided, since the lowest states are too close to rank with confidence.", "The gap depends on the order: in r²SCAN+U and on the same k-points, another state, with opposed spins and no net moment, has a gap that is 0.06 eV wider."]}, "run_times": {"this_property": ["Our DFT code, r²SCAN+U single point with Bader charges (40 atoms, 112 k-points, spin-polarised): 5.2 min on 16 vCPUs (AMD EPYC)."]}}